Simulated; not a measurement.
{"subject": "A step of wet etching: the Si–O bond of Si(CH(CH₃)₂)(OH)₂–OSiH₃, attacked in water by HF, with 3 further water molecules", "context": "The cluster is a free molecule that stands for one site of a low-k film or a silane's monolayer, with no lattice to hold it. The etchant is met in dilute HF. Clusters and etchants are crossed systematically, so this needn't be a workable etch, and one step's rate isn't a film's etch rate.", "cluster_smiles": "CC(C)[Si:1](O)(O)[O:2][SiH3]", "etchant_smiles": "[FH:3]", "numbered_atoms": "1 is the centre, 2 leaves it, and 3 or an atom like it attacks. Protons on N, O, S and halogens are free to move, so the names are of the starting forms.", "total_charge": 0, "method": {"search": "A learned potential (OrbMol-v2), with a correction for the solvent that we fitted to DFT, searched at random for the complexes, intermediates and saddles, with protons passing directly or by way of the other molecules. It kept only paths on which the named etchant breaks the named bond, though a water may bind the centre too, and which leave the cluster's other bonds whole. So an attack by another of the molecules, on another bond or on a capping group may be faster. Most of that search ran on a quicker network that we taught to copy the potential, which then refined the lowest. All structures are closed shells, so no path by way of radicals, or of the solid's own electrons and holes, was searched.", "structures_and_vibrations": "B3LYP-D4 in PySCF, in a C-PCM continuum of water with SMD's radii (but at least 2 Å for metals), then converged the lowest candidates, followed each saddle downhill to both its ends by relaxations in short steps, and gave the vibrations, by differences of its forces. Its basis is def2-SVP on H to F, and def2-TZVP on heavier atoms without the main groups' f functions, with diffuse functions on N, chalcogens and halogens. Every structure, vibration and energy here is from DFT or beyond. ", "energies": "Final energies are single points by PySCF, in the def2-TZVPD basis with density fitting, in SMD's continuum of water at 25 °C, with SMD18's radii for Br and I and at least 2 Å for each metal. Elements past Kr have def2's scalar-relativistic core potentials, and there is no other relativity, no spin–orbit coupling and no counterpoise correction. The second continuum is C-PCM, with 1.2 times the van der Waals radii (1.32 Å for H, and at least 2.4 Å for metals) and no surface tensions. The values in a vacuum are on the same structures. There most ions with two or more negative charges don't bind their last electrons, which only the basis holds in. CCSD(T) is a composite estimate of its basis limit in a vacuum, with ωB97M-V's solvation energy added: Hartree–Fock in quadruple zeta, MP2's correlation extrapolated from triple and quadruple zeta (both by PySCF), and Psi4's DLPNO-CCSD(T) less its local MP2 in triple zeta, with its normal cut-offs, but for a tight one on pairs and looser ones on triples. The bases are jun-cc-pV(n+d)Z for H, B to F and Al to Cl, cc-pwCVnZ for the d block, and aug-cc-pwCVnZ less its highest diffuse shell for the heavier p block, with core potentials from Cu on. The d block's outer cores and the heavier p block's d shells are correlated, and other cores are frozen. On 14 small reactions of ours, the local approximation was 0.014 eV (0.6% of their mean size) from canonical CCSD(T) on average, and at most 0.04 eV (3%), and bound every complex a little too weakly.", "charges_and_bond_orders": "Charges, Wiberg's bond orders (both in intrinsic atomic orbitals) and frontier levels are ωB97M-V's in SMD. Atoms are numbered by their lines in that point's own structure, and angles are in degrees.", "free_energies": "A free energy adds to each method's energy the zero-point and thermal terms of a rigid rotor and harmonic oscillator, with Grimme's free-rotor entropy for soft modes, at 1 mol/L. Each state is the lowest arrangement that was found for it, with no symmetry number or entropy of conformers, so values are for one bond. Changes of conformer and of hydrogen bonds, the moves of protons away from an intermediate's centre or within the reactants' and products' complexes, and a metal's uptake of water are all taken to be fast.", "barriers_and_rates": "The barrier is the largest rise in free energy along the path, from the separate reactants, their complex, or any intermediate that is reached before that rise's top. B3LYP-D4, with estimated thermal terms, judges which minima off the path are so reached. But where such a minimum seemed deep enough to raise the barrier, and its way in lay within about 30 kJ/mol of that top, ωB97M-V at 25 °C settles it for all methods. Every method's barrier is along the path that is lowest by ωB97M-V, which needn't be its own lowest. Rates are Eyring's, with no tunnelling or recrossing. The continuum is that of pure water at 25 °C at every temperature, which is a rough stand-in for a hot or concentrated bath, and its own entropy is counted in the energy. Bringing molecules together costs a gas's entropy here, so a barrier from the separate reactants probably grows too fast with temperature, by roughly 15 kJ/mol in 100 K, and these rates give no reliable activation energy."}, "known_errors": "These calculations missed their check against measurements, in every method. On 31 measured rates of molecules in water, ωB97M-V's barriers are 13 kJ/mol (17%) off on average, which is over a hundredfold in rate. It orders 49 of 53 clearly different pairs of molecules' rates rightly, but its differences are about as far off as the measured ones are large. Against 19 etch rates of Si, Ge and their compounds, each taken as one site's barrier, it's 27 kJ/mol (30%) off, and orders only 16 of 21 clear pairs rightly, so it doesn't predict selectivities. Its 22 activation energies are 30 kJ/mol (51%) too low on average. No molecule tested an oxidation, fluoride's attack on Si, or any bond of Si or Ge but Si–O, and nothing tested HfO₂, ZrO₂, a low-k film or any III–V compound but AlN. For Si–O bonds, ωB97M-V's barriers are 13 kJ/mol (19%) too high on average for four methylsiloxanes with H₃O⁺ and OH⁻, but 30 (30%) too low against six etch rates of silica. In our own tests, three new searches in place of the one, with an earlier and less thorough way of following them up, moved 102 barriers by 4 kJ/mol (6%) on average, 13 of them by over 10, and by at most 26. Converging and vibrating the structures again in a triple-zeta basis on every atom moved 21 smaller cases' barriers by 1.2 kJ/mol (1.4%) on average, and by at most 4. The forces leave out the grid's response. Adding it, on a finer grid, moved 34 structures' free energies by 0.3 kJ/mol on average (0.4% of a typical barrier), and by at most 3.", "separate_reactants": {"about": "The zero of every level is the cluster alone at 1 mol/L, and the etchant together with its waters at 1 mol/L, each in the continuum.", "cluster": {"centre": "Si4", "centre's_charge": 1.84, "centre's_neighbours": [{"atoms": "Si4–O7", "group": "O(Si), which leaves", "length_ang": 1.638, "bond_order": 0.71, "charge": -1.02, "hydrogen_bonds_accepted": 0}, {"atoms": "Si4–C2", "group": "CH(C)(C)", "length_ang": 1.859, "bond_order": 0.76, "charge": -0.56, "angle_from_the_leaving_atom": 111}, {"atoms": "Si4–O5", "group": "OH", "length_ang": 1.645, "bond_order": 0.76, "charge": -0.91, "hydrogen_bonds_accepted": 0, "angle_from_the_leaving_atom": 111}, {"atoms": "Si4–O6", "group": "OH", "length_ang": 1.65, "bond_order": 0.75, "charge": -0.91, "hydrogen_bonds_accepted": 0, "angle_from_the_leaving_atom": 107}], "highest_filled_eV": -10.158, "lowest_empty_eV": 0.814}, "etchant_with_its_waters": {"molecules": "HF + 3 H₂O", "highest_filled_eV": -11.694}}, "mechanism": "associative: the centre takes a new group, and the bond breaks afterwards", "lowest_path_found": [{"point": "the reactants' complex", "molecules": "Si₂C₃H₁₂O₃ + HF + 3 H₂O", "free_energy_at_25_C_kJ_per_mol": {"ωB97M-V": 20.8, "PBE0-D3(BJ)": 15.7, "r²SCAN-D4": 11.6, "LC-ωPBE-D3(BJ)": 21.0, "ωB97M-V in C-PCM": 24.0}, "energy_without_thermal_terms_by_ωB97M-V_kJ_per_mol": -36.9, "centre": "Si4", "centre's_charge": 1.82, "centre's_neighbours": [{"atoms": "Si4–O7", "group": "O(Si), which leaves", "length_ang": 1.639, "bond_order": 0.72, "charge": -1.01, "hydrogen_bonds_accepted": 0}, {"atoms": "Si4–C2", "group": "CH(C)(C)", "length_ang": 1.858, "bond_order": 0.77, "charge": -0.55, "angle_from_the_leaving_atom": 109}, {"atoms": "Si4–O5", "group": "OH", "length_ang": 1.653, "bond_order": 0.74, "charge": -0.9, "hydrogen_bonds_accepted": 1, "angle_from_the_leaving_atom": 105}, {"atoms": "Si4–O6", "group": "OH", "length_ang": 1.644, "bond_order": 0.77, "charge": -0.93, "hydrogen_bonds_accepted": 0, "angle_from_the_leaving_atom": 111}]}, {"point": "saddle 1", "what": "Between the two ends of its descents, Si4–F9 forms and H25 moves from F9 to O11.", "unstable_mode_per_cm": "145i", "that_mode_mostly_changes": ["Si4–F9", "F9–H25"], "free_energy_at_25_C_kJ_per_mol": {"ωB97M-V": 65.5, "PBE0-D3(BJ)": 69.4, "r²SCAN-D4": 60.7, "LC-ωPBE-D3(BJ)": 70.5, "ωB97M-V in C-PCM": 73.5}, "energy_without_thermal_terms_by_ωB97M-V_kJ_per_mol": 1.2, "centre": "Si4", "centre's_charge": 1.79, "centre's_neighbours": [{"atoms": "Si4–O7", "group": "O(Si), which leaves", "length_ang": 1.704, "bond_order": 0.61, "charge": -1.04, "hydrogen_bonds_accepted": 0}, {"atoms": "Si4–C2", "group": "CH(C)(C)", "length_ang": 1.883, "bond_order": 0.74, "charge": -0.53, "angle_from_the_leaving_atom": 100}, {"atoms": "Si4–O5", "group": "OH", "length_ang": 1.668, "bond_order": 0.73, "charge": -0.9, "hydrogen_bonds_accepted": 0, "angle_from_the_leaving_atom": 96}, {"atoms": "Si4–O6", "group": "OH", "length_ang": 1.688, "bond_order": 0.69, "charge": -0.87, "hydrogen_bonds_accepted": 1, "angle_from_the_leaving_atom": 96}, {"atoms": "Si4–F9", "group": "F", "length_ang": 2.118, "bond_order": 0.24, "charge": -0.64, "hydrogen_bonds_accepted": 1, "angle_from_the_leaving_atom": 173}], "other_changing_bonds": [{"atoms": "F9–H25", "length_ang": 1.334, "bond_order": 0.25}, {"atoms": "O11–H25", "length_ang": 1.07, "bond_order": 0.58}]}, {"point": "intermediate 1", "what": "an adduct", "molecules": "Si₂C₃H₁₂O₃F⁻ + H₃O⁺ + 2 H₂O", "free_energy_at_25_C_kJ_per_mol": {"ωB97M-V": 62.7, "PBE0-D3(BJ)": 65.7, "r²SCAN-D4": 57.3, "LC-ωPBE-D3(BJ)": 66.0, "ωB97M-V in C-PCM": 72.3}, "energy_without_thermal_terms_by_ωB97M-V_kJ_per_mol": -9.3, "centre": "Si4", "centre's_charge": 1.8, "centre's_neighbours": [{"atoms": "Si4–O7", "group": "O(Si), which leaves", "length_ang": 1.815, "bond_order": 0.47, "charge": -0.98, "hydrogen_bonds_accepted": 1}, {"atoms": "Si4–C2", "group": "CH(C)(C)", "length_ang": 1.895, "bond_order": 0.72, "charge": -0.54, "angle_from_the_leaving_atom": 96}, {"atoms": "Si4–O5", "group": "OH", "length_ang": 1.686, "bond_order": 0.7, "charge": -0.9, "hydrogen_bonds_accepted": 0, "angle_from_the_leaving_atom": 88}, {"atoms": "Si4–O6", "group": "OH", "length_ang": 1.706, "bond_order": 0.66, "charge": -0.87, "hydrogen_bonds_accepted": 1, "angle_from_the_leaving_atom": 88}, {"atoms": "Si4–F9", "group": "F", "length_ang": 1.778, "bond_order": 0.45, "charge": -0.68, "hydrogen_bonds_accepted": 0, "angle_from_the_leaving_atom": 172}]}, {"point": "saddle 2", "what": "Between the two ends of its descents, H27 moves from O10 to O7.", "unstable_mode_per_cm": "552i", "that_mode_mostly_changes": ["O7–H27", "O10–H27"], "free_energy_at_25_C_kJ_per_mol": {"ωB97M-V": 54.6, "PBE0-D3(BJ)": 57.7, "r²SCAN-D4": 48.7, "LC-ωPBE-D3(BJ)": 58.1, "ωB97M-V in C-PCM": 59.1}, "energy_without_thermal_terms_by_ωB97M-V_kJ_per_mol": -8.2, "note": "By ωB97M-V, with the thermal terms, it lies under a neighbouring minimum, and so is no barrier from that side.", "centre": "Si4", "centre's_charge": 1.8, "centre's_neighbours": [{"atoms": "Si4–O7", "group": "O(Si), which leaves", "length_ang": 1.885, "bond_order": 0.41, "charge": -0.92, "hydrogen_bonds_accepted": 1}, {"atoms": "Si4–C2", "group": "CH(C)(C)", "length_ang": 1.889, "bond_order": 0.73, "charge": -0.53, "angle_from_the_leaving_atom": 93}, {"atoms": "Si4–O5", "group": "OH", "length_ang": 1.68, "bond_order": 0.71, "charge": -0.89, "hydrogen_bonds_accepted": 0, "angle_from_the_leaving_atom": 85}, {"atoms": "Si4–O6", "group": "OH", "length_ang": 1.697, "bond_order": 0.68, "charge": -0.87, "hydrogen_bonds_accepted": 1, "angle_from_the_leaving_atom": 87}, {"atoms": "Si4–F9", "group": "F", "length_ang": 1.741, "bond_order": 0.48, "charge": -0.66, "hydrogen_bonds_accepted": 0, "angle_from_the_leaving_atom": 173}], "other_changing_bonds": [{"atoms": "O7–H27", "length_ang": 1.223, "bond_order": 0.4}, {"atoms": "O10–H27", "length_ang": 1.193, "bond_order": 0.43}]}, {"point": "intermediate 2", "what": "an adduct", "molecules": "Si₂C₃H₁₃O₃F + 3 H₂O", "free_energy_at_25_C_kJ_per_mol": {"ωB97M-V": 47.0, "PBE0-D3(BJ)": 53.9, "r²SCAN-D4": 48.2, "LC-ωPBE-D3(BJ)": 52.5, "ωB97M-V in C-PCM": 45.8}, "energy_without_thermal_terms_by_ωB97M-V_kJ_per_mol": -18.8, "centre": "Si4", "centre's_charge": 1.82, "centre's_neighbours": [{"atoms": "Si4–O7", "group": "OH(Si), which leaves", "length_ang": 2.011, "bond_order": 0.31, "charge": -0.85, "hydrogen_bonds_accepted": 0}, {"atoms": "Si4–C2", "group": "CH(C)(C)", "length_ang": 1.881, "bond_order": 0.75, "charge": -0.54, "angle_from_the_leaving_atom": 89}, {"atoms": "Si4–O5", "group": "OH", "length_ang": 1.68, "bond_order": 0.7, "charge": -0.87, "hydrogen_bonds_accepted": 1, "angle_from_the_leaving_atom": 84}, {"atoms": "Si4–O6", "group": "OH", "length_ang": 1.671, "bond_order": 0.72, "charge": -0.89, "hydrogen_bonds_accepted": 0, "angle_from_the_leaving_atom": 81}, {"atoms": "Si4–F9", "group": "F", "length_ang": 1.701, "bond_order": 0.52, "charge": -0.64, "hydrogen_bonds_accepted": 0, "angle_from_the_leaving_atom": 172}], "imaginary_modes_counted_as_real_per_cm": ["10i"]}, {"point": "saddle 3", "what": "Between the two ends of its descents, Si4–O7 breaks.", "unstable_mode_per_cm": "114i", "that_mode_mostly_changes": ["Si4–O7"], "free_energy_at_25_C_kJ_per_mol": {"ωB97M-V": 47.8, "PBE0-D3(BJ)": 56.8, "r²SCAN-D4": 50.7, "LC-ωPBE-D3(BJ)": 56.9, "ωB97M-V in C-PCM": 45.5}, "energy_without_thermal_terms_by_ωB97M-V_kJ_per_mol": -14.8, "centre": "Si4", "centre's_charge": 1.84, "centre's_neighbours": [{"atoms": "Si4–O7", "group": "OH(Si), which leaves", "length_ang": 2.341, "bond_order": 0.17, "charge": -0.88, "hydrogen_bonds_accepted": 0}, {"atoms": "Si4–C2", "group": "CH(C)(C)", "length_ang": 1.871, "bond_order": 0.77, "charge": -0.54, "angle_from_the_leaving_atom": 84}, {"atoms": "Si4–O5", "group": "OH", "length_ang": 1.655, "bond_order": 0.74, "charge": -0.89, "hydrogen_bonds_accepted": 0, "angle_from_the_leaving_atom": 77}, {"atoms": "Si4–O6", "group": "OH", "length_ang": 1.664, "bond_order": 0.72, "charge": -0.87, "hydrogen_bonds_accepted": 1, "angle_from_the_leaving_atom": 80}, {"atoms": "Si4–F9", "group": "F", "length_ang": 1.664, "bond_order": 0.57, "charge": -0.62, "hydrogen_bonds_accepted": 0, "angle_from_the_leaving_atom": 173}]}, {"point": "the products' complex", "molecules": "SiC₃H₉O₂F + SiH₄O + 3 H₂O", "free_energy_at_25_C_kJ_per_mol": {"ωB97M-V": 12.3, "PBE0-D3(BJ)": 10.0, "r²SCAN-D4": 8.2, "LC-ωPBE-D3(BJ)": 17.5, "ωB97M-V in C-PCM": 10.5}, "energy_without_thermal_terms_by_ωB97M-V_kJ_per_mol": -48.0, "centre": "Si4", "centre's_charge": 1.87, "centre's_neighbours": [{"atoms": "Si4–O7", "group": "OH(Si), which leaves", "length_ang": 3.572, "bond_order": 0, "charge": -0.9, "hydrogen_bonds_accepted": 1}, {"atoms": "Si4–C2", "group": "CH(C)(C)", "length_ang": 1.855, "bond_order": 0.77, "charge": -0.55}, {"atoms": "Si4–O5", "group": "OH", "length_ang": 1.642, "bond_order": 0.76, "charge": -0.9, "hydrogen_bonds_accepted": 1}, {"atoms": "Si4–O6", "group": "OH", "length_ang": 1.629, "bond_order": 0.81, "charge": -0.93, "hydrogen_bonds_accepted": 0}, {"atoms": "Si4–F9", "group": "F", "length_ang": 1.626, "bond_order": 0.61, "charge": -0.59, "hydrogen_bonds_accepted": 0}]}], "barrier": {"at_25_C_kJ_per_mol": {"ωB97M-V": 65.5, "PBE0-D3(BJ)": 69.4, "r²SCAN-D4": 60.7, "LC-ωPBE-D3(BJ)": 70.5, "ωB97M-V in C-PCM": 73.5}, "range_over_the_methods_kJ_per_mol": 12.8, "that_range_as_percent_of_ωB97M-V's_barrier": 20, "by_ωB97M-V_it_runs": "from the separate reactants to saddle 1", "its_parts_by_ωB97M-V_kJ_per_mol": {"energy_in_a_vacuum": 14.3, "the_continuum": -13.0, "zero_point_energy": 10.1, "thermal_enthalpy": -1.8, "minus_T_times_entropy": 56.0}, "the_same_rise_by_the_structures'_B3LYP-D4_kJ_per_mol": 74.4}, "rates": [{"celsius": 25, "barrier_by_ωB97M-V_kJ_per_mol": 65.5, "log10_of_the_rate_per_second_with_1_mol_per_L_of_etchant": {"ωB97M-V": 1.3, "PBE0-D3(BJ)": 0.6, "r²SCAN-D4": 2.2, "LC-ωPBE-D3(BJ)": 0.4, "ωB97M-V in C-PCM": -0.1}, "log10_of_the_dilute_rate_constant_from_the_separate_reactants_by_ωB97M-V_L_per_mol_s": 1.3}, {"celsius": 80, "barrier_by_ωB97M-V_kJ_per_mol": 76.4, "log10_of_the_rate_per_second_with_1_mol_per_L_of_etchant": {"ωB97M-V": 1.6, "PBE0-D3(BJ)": 1.0, "r²SCAN-D4": 2.3, "LC-ωPBE-D3(BJ)": 0.8, "ωB97M-V in C-PCM": 0.4}}], "net_reaction": {"about": "That bond's reaction with the neutral reagent, between separate molecules in the continuum with no explicit water, each at 1 mol/L but for water, which is pure. Against eight measured equilibria, ωB97M-V's net reactions are 28 kJ/mol (109%) too favourable for the four in which HF replaces a borate's OH, and 6 (47%) off on average for the rest. Against the NBS tables (Wagman et al., J. Phys. Chem. Ref. Data 11, Suppl. 2, 1982), ωB97M-V in SMD hydrates a lone HF 14 kJ/mol (43%) too weakly, and a water 4 kJ/mol (16%) too strongly, which by itself makes the side with HF too high.", "smiles": "CC(C)[Si](O)(O)O[SiH3] + F >> CC(C)[Si](O)(O)F + O[SiH3]", "free_energy_at_25_C_kJ_per_mol": {"ωB97M-V": -31.7, "PBE0-D3(BJ)": -29.5, "r²SCAN-D4": -34.6, "LC-ωPBE-D3(BJ)": -27.9, "CCSD(T)": -30.0, "ωB97M-V in C-PCM": -28.6}, "energy_without_thermal_terms_by_ωB97M-V_kJ_per_mol": -26.2}, "other_saddles_or_held_points": {"about": "These are the structures' own B3LYP-D4 energies, with no thermal terms, above the reactants' complex. None is on the paths above.", "list": [{"between": ["intermediate 1", "an adduct"], "is_a_saddle": true, "energy_kJ_per_mol": 51.7, "changing_bonds_ang": ["O–H 1.21", "O–H 1.20"]}, {"between": ["the reactants' complex", "an adduct"], "is_a_saddle": true, "energy_kJ_per_mol": 65.6, "changing_bonds_ang": ["Si–F 1.87", "O–H 1.60", "F–H 1.51", "O–H 1.16", "O–H 1.26"]}, {"between": ["the reactants' complex", "intermediate 2"], "is_a_saddle": true, "energy_kJ_per_mol": 74.5, "changing_bonds_ang": ["Si–F 2.31", "O–H 1.36", "O–H 1.02", "O–H 1.10"]}, {"between": ["the reactants' complex", "the products' complex"], "is_a_saddle": true, "energy_kJ_per_mol": 75.4, "changing_bonds_ang": ["Si–F 2.31", "O–H 1.02", "O–H 1.10", "O–H 1.35"]}]}, "starts_in_the_search": 9442, "series": ["Si(OH)₂R–OSiH₃, in which what changes is the group R on the centre", "Si(CH(CH₃)₂)(OH)₂–OSiH₃ with each etchant"], "structures_ang": {"the separate cluster": ["C 0.489 1.244 1.410", "C -0.796 0.707 0.752", "C -1.245 1.603 -0.417", "Si -0.623 -1.065 0.216", "O -0.249 -1.964 1.542", "O -2.016 -1.709 -0.389", "O 0.529 -1.221 -0.938", "Si 2.057 -0.969 -1.486", "H 1.330 1.260 0.697", "H 0.796 0.638 2.276", "H 0.341 2.280 1.758", "H -1.598 0.706 1.514", "H -1.399 2.640 -0.074", "H -2.189 1.257 -0.868", "H -0.483 1.630 -1.214", "H -0.163 -2.925 1.452", "H -2.326 -1.414 -1.258", "H 3.034 -1.170 -0.388", "H 2.326 -1.938 -2.574", "H 2.184 0.412 -2.010"], "the reactants' complex": ["C -0.042 -2.225 2.594", "C -1.007 -1.255 1.887", "C -2.253 -1.983 1.353", "Si -0.157 -0.266 0.563", "O -1.153 0.856 -0.132", "O 0.425 -1.282 -0.589", "O 1.053 0.608 1.239", "Si 2.619 1.099 1.214", "F 0.612 -0.200 -3.072", "O 0.223 3.096 -0.891", "O -2.062 0.264 -2.589", "O 1.664 1.873 -2.698", "H 0.833 -1.704 3.015", "H -0.551 -2.748 3.421", "H 0.330 -2.995 1.898", "H -1.341 -0.504 2.629", "H -2.781 -2.503 2.169", "H -1.980 -2.742 0.601", "H -2.967 -1.288 0.882", "H -1.598 0.614 -0.989", "H 0.557 -0.941 -1.501", "H 3.171 1.013 -0.161", "H 2.685 2.502 1.685", "H 3.423 0.239 2.116", "H 1.118 0.774 -2.901", "H -0.381 3.751 -1.273", "H -0.353 2.361 -0.566", "H -1.171 0.034 -2.931", "H -2.579 -0.553 -2.663", "H 1.124 2.382 -2.008", "H 2.537 1.722 -2.300"], "saddle 1": ["C 1.443 -0.475 -0.791", "C 0.077 -0.992 -0.310", "C -0.414 -2.153 -1.193", "Si -1.188 0.401 -0.248", "O -2.789 0.054 0.068", "O -0.623 1.950 0.113", "O -1.404 0.685 -1.914", "Si -2.582 0.560 -3.033", "F -1.089 0.238 1.862", "O 2.599 -1.541 2.328", "O 1.045 0.472 2.939", "O 1.612 2.550 1.529", "H 1.378 -0.041 -1.803", "H 2.178 -1.299 -0.836", "H 1.851 0.300 -0.124", "H 0.203 -1.382 0.710", "H 0.307 -2.989 -1.169", "H -1.388 -2.545 -0.860", "H -0.522 -1.843 -2.245", "H -2.955 -0.117 1.007", "H -0.615 2.508 -0.680", "H -3.682 1.532 -2.789", "H -3.172 -0.804 -3.071", "H -1.993 0.851 -4.365", "H 0.091 0.315 2.481", "H 3.417 -1.563 2.851", "H 2.893 -1.490 1.404", "H 1.656 -0.296 2.694", "H 1.393 1.309 2.472", "H 0.794 2.414 0.982", "H 1.481 3.392 1.991"], "intermediate 1": ["C 0.036 2.114 -0.297", "C -0.026 1.012 -1.371", "C -1.451 0.461 -1.518", "Si 1.327 -0.284 -1.086", "O 1.535 -1.532 -2.200", "O 2.347 -0.138 0.273", "O 0.300 -1.416 -0.109", "Si -0.205 -2.935 -0.500", "F 2.520 0.683 -1.984", "O -0.575 -0.650 2.120", "O 1.623 0.466 2.783", "O -2.554 1.035 1.966", "H -0.177 1.712 0.705", "H 1.028 2.593 -0.254", "H -0.707 2.906 -0.498", "H 0.241 1.481 -2.334", "H -1.514 -0.320 -2.293", "H -2.153 1.265 -1.802", "H -1.818 0.019 -0.580", "H 2.121 -1.300 -2.934", "H 1.961 0.298 1.860", "H -0.967 -2.984 -1.771", "H 0.909 -3.914 -0.562", "H -1.121 -3.358 0.594", "H -3.419 0.605 2.069", "H -1.350 -0.001 2.033", "H -0.254 -0.945 1.165", "H 0.230 -0.146 2.510", "H 1.571 1.431 2.869", "H -2.574 1.429 1.079", "H 3.117 0.412 0.067"], "saddle 2": ["C -0.862 1.418 -2.339", "C -0.379 0.980 -0.946", "C 0.037 2.194 -0.097", "Si 1.006 -0.300 -1.056", "O 1.007 -1.461 -2.270", "O 2.166 -0.358 0.181", "O 0.044 -1.578 -0.059", "Si -0.068 -3.207 -0.376", "F 2.058 0.723 -1.993", "O -0.820 -0.843 2.072", "O 1.544 0.062 2.799", "O -2.674 1.058 1.813", "H -0.065 1.931 -2.901", "H -1.198 0.562 -2.947", "H -1.711 2.119 -2.255", "H -1.231 0.500 -0.442", "H 0.319 1.905 0.928", "H -0.790 2.922 -0.022", "H 0.897 2.723 -0.540", "H 1.534 -1.220 -3.045", "H 2.041 -0.552 3.360", "H -0.925 -3.490 -1.549", "H 1.265 -3.827 -0.556", "H -0.709 -3.802 0.825", "H -2.303 1.865 1.422", "H -1.491 -0.106 1.980", "H -0.429 -1.193 1.001", "H 0.001 -0.460 2.503", "H 1.860 -0.109 1.874", "H -3.058 1.344 2.657", "H 2.934 0.199 -0.020"], "intermediate 2": ["C 2.640 -1.150 -0.784", "C 1.134 -1.460 -0.862", "C 0.886 -2.884 -1.382", "Si 0.285 -1.086 0.775", "O -1.382 -0.884 0.753", "O 1.158 -0.511 2.079", "O 0.322 0.866 0.296", "Si 0.925 2.128 1.228", "F 0.195 -2.667 1.397", "O -2.883 1.274 1.497", "O -0.846 1.552 -1.877", "O -2.935 2.809 -0.747", "H 2.833 -0.108 -0.487", "H 3.124 -1.316 -1.762", "H 3.145 -1.804 -0.053", "H 0.689 -0.762 -1.592", "H -0.188 -3.122 -1.442", "H 1.311 -3.003 -2.394", "H 1.358 -3.639 -0.734", "H -1.871 -1.687 0.990", "H 1.356 -1.168 2.761", "H 0.236 2.198 2.533", "H 2.386 2.004 1.398", "H 0.621 3.351 0.447", "H -2.467 1.693 2.265", "H -2.297 0.512 1.264", "H -2.968 2.286 0.096", "H -0.141 1.115 -0.585", "H -1.146 0.766 -2.360", "H -3.807 2.692 -1.155", "H -1.674 2.008 -1.562"], "saddle 3": ["C -2.492 -1.503 0.608", "C -0.962 -1.643 0.697", "C -0.557 -3.025 1.239", "Si -0.131 -1.251 -0.933", "O -1.031 -0.613 -2.166", "O 1.453 -0.749 -0.841", "O -0.454 0.971 -0.273", "Si -1.145 2.150 -1.212", "F 0.137 -2.758 -1.588", "O 0.508 1.633 2.081", "O 2.563 1.737 -1.290", "O 2.796 2.794 1.209", "H -2.956 -1.707 1.588", "H -2.794 -0.492 0.294", "H -2.918 -2.219 -0.114", "H -0.592 -0.889 1.411", "H -0.936 -3.838 0.600", "H 0.537 -3.139 1.312", "H -0.975 -3.174 2.249", "H -1.136 -1.181 -2.945", "H -0.096 1.215 0.634", "H -0.451 2.274 -2.513", "H -1.019 3.435 -0.476", "H -2.582 1.869 -1.438", "H 2.105 -1.412 -1.117", "H 0.741 0.832 2.575", "H 1.373 2.064 1.850", "H 3.414 1.540 -1.711", "H 2.137 0.858 -1.151", "H 2.759 2.465 0.274", "H 2.705 3.757 1.145"], "the products' complex": ["C 1.336 1.228 2.942", "C 1.043 0.091 1.944", "C 1.902 -1.154 2.229", "Si 1.183 0.654 0.181", "O 0.967 -0.534 -0.932", "O 0.197 1.924 -0.083", "O -1.470 -1.561 -0.722", "Si -2.038 -2.450 0.556", "F 2.710 1.128 -0.115", "O 0.996 0.340 -3.580", "O -0.828 2.075 -2.580", "O -2.859 0.377 -1.849", "H 0.689 2.103 2.774", "H 1.171 0.882 3.976", "H 2.383 1.563 2.869", "H -0.021 -0.193 2.058", "H 1.651 -1.990 1.558", "H 1.751 -1.496 3.266", "H 2.977 -0.936 2.107", "H 0.084 -0.997 -0.893", "H -0.163 2.076 -0.995", "H -3.145 -3.343 0.130", "H -0.896 -3.257 1.039", "H -2.529 -1.564 1.641", "H -2.194 1.052 -2.131", "H 0.649 -0.344 -4.172", "H 1.060 -0.091 -2.697", "H -0.938 2.903 -3.072", "H -0.191 1.517 -3.099", "H -3.437 0.836 -1.220", "H -2.041 -0.840 -1.129"]}, "run_times": ["search by a learned potential (OrbMol-v2) plus a model of solvation (31 atoms): 825 s on 32 vCPUs (Intel Xeon).", "convergence of saddles, with the descents to their ends, by B3LYP-D4 in C-PCM water, in PySCF, 7 runs (31 atoms): 508 to 1,668 s each on 8 vCPUs (AMD EPYC, Intel Xeon).", "relaxation of the lowest candidates by B3LYP-D4 in C-PCM water, in PySCF, 5 runs (20 to 31 atoms): 203 to 655 s each on 8 vCPUs (AMD EPYC, Intel Xeon).", "vibrations by B3LYP-D4 in C-PCM water, in PySCF, 7 runs (31 atoms): 541 to 895 s each on 32 vCPUs (AMD EPYC, Intel Xeon).", "def2-TZVPD single points in PySCF, in four functionals in SMD water, and in ωB97M-V also in C-PCM and a vacuum, 11 runs (31 atoms): 531 to 1,193 s each on 8 vCPUs (AMD EPYC, Intel Xeon).", "search by a learned potential (OrbMol-v2) plus a model of solvation, 3 runs (11 to 20 atoms): 83 to 364 s each on 16 vCPUs (AMD EPYC, Intel Xeon).", "vibrations by B3LYP-D4 in C-PCM water, in PySCF, 2 runs (16 to 20 atoms): 126 to 254 s each on 16 vCPUs (AMD EPYC, Intel Xeon).", "relaxation of the lowest candidates by B3LYP-D4 in C-PCM water, in PySCF, 4 runs (2 to 16 atoms): 12 to 178 s each on 4 vCPUs (AMD EPYC).", "vibrations by B3LYP-D4 in C-PCM water, in PySCF, 3 runs (2 to 11 atoms): 7 to 113 s each on 4 vCPUs (AMD EPYC).", "search by a learned potential (OrbMol-v2) plus a model of solvation, 2 runs (2 to 6 atoms): 11 to 18 s each on 4 vCPUs (AMD EPYC).", "def2-TZVPD single points in PySCF, in four functionals in SMD water, and in ωB97M-V also in C-PCM and a vacuum, 5 runs (2 to 20 atoms): 11 to 380 s each on 4 vCPUs (AMD EPYC)."]}